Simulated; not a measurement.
{"formula": "CsErZnTe3", "space_group": "Cmcm", "property": "the band gap in the modified Becke–Johnson potential, a semilocal stand-in for a hybrid", "method": {"name": "the mBJ potential, starting from the crystal as relaxed in r²SCAN+rVV10", "program": "VASP 6.6.1", "run_in": "mBJ", "in_general": "Tran and Blaha's potential (2009) is made for gaps. It is self-consistent on the ground state's structure and magnetic order, without spin–orbit coupling. In our tests against measured gaps, it erred by 0.2 eV without bias for 29 common s–p semiconductors, where r²SCAN was 0.55 too low. mBJ averaged 0.7 too low for wide-gap insulators, 0.4 for empty d shells and 1.3 for copper(I). Open d shells can be far off. VASP gives the potential and its levels, and our own scripts find the band edges.", "caveats": ["The authors of mBJ fitted its two parameters to the measured band gaps of 23 solids, and this crystal may have been among them.", "Our PAW files hold the 4f electrons of Er in the core, as those of a trivalent ion, so its 4f moments and levels are left out unless a method treats that shell by name."]}, "values": {"band_gap_in_mBJ_in_eV": 2.09, "excess_of_the_least_direct_gap_over_the_band_gap_in_mBJ_in_eV": 0.03}, "structure": {"cell": {"a": 4.353, "b": 16.746, "c": 11.537}, "sites": [["Cs", "4c", 0, 0.2552, 0.25], ["Er", "4a", 0, 0, 0], ["Zn", "4c", 0, 0.5402, 0.25], ["Te", "4c", 0, 0.942, 0.25], ["Te", "8f", 0, 0.3779, 0.5555]], "relaxed_in": "r²SCAN+rVV10", "starting_structure": "a measured one from the Crystallography Open Database"}, "notes_on_the_results": {"notes": ["Band gap in mBJ, by VASP, on the structure that r²SCAN+rVV10 gave: 2.09 eV, indirect, from Γ to the zone-boundary point k = (0, 1, 0). The least direct gap is 2.12 eV, at Γ. Here k is in the reciprocal axes of the conventional cell.", "The potential's strength c, which follows from the cell's mean of |∇ρ|/ρ, is 1.23. Becke and Johnson's own potential has c = 1.", "Band gap in r²SCAN+rVV10 itself, by our DFT code in the ground state: 1.71 eV, direct, at Γ."]}, "run_times": {"this_calculation": ["VASP, mBJ ground state and band-edge search (12 atoms, 24 k-points): 5.2 min on 16 vCPUs (Intel Xeon)."]}}